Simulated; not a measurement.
{"formula": "WCoPt", "space_group": "Imm2", "property": "Bader charges", "method": {"name": "r²SCAN, with Bader's analysis of the density", "program": "our DFT code", "known_error": "In our tests on over 100 crystals, our DFT code's and VASP's mean charges of an element differed by 0.01 e in the median, and by about 0.3 e at most, in perchlorates, where our DFT code's match a calculation with all the electrons."}, "notes": ["A Bader charge is not an oxidation state: in a salt it's usually smaller, and in an alloy it also counts how the atoms share the space.", "Our own script averages the atoms' charges, and gives any maximum of the density on a bond between two like atoms of a non-metal or metalloid to those atoms.", "Electrons between the atoms, as in an electride, count as an atom's unless the density has a maximum there.", "The values leave out spin–orbit coupling.", "The remaining notes are on the crystal's structure and ground state.", "r²SCAN puts the magnetic metals Cr, Fe and Co too low in energy beside many of their compounds, so one that has been made can seem unstable, most of all where that element is among its competing phases.", "r²SCAN can give a metal moments that are too large, or that the real one lacks, and can choose the wrong order."], "values": {"mean_charges_e": {"W": 0.88, "Co": 0.01, "Pt": -0.9}, "mean_basin_volumes_Å3": {"W": 13.5, "Co": 10.9, "Pt": 17.0}}, "structure": {"cell": {"a": 2.748, "b": 3.694, "c": 8.173}, "sites": [["W", "2a", 0, 0, 0], ["Co", "2a", 0, 0, 0.3473], ["Pt", "2a", 0, 0, 0.6758]], "relaxed_in": "r²SCAN", "starting_structure": "a calculated one from the Alexandria database"}, "ground_state": {"method": "r²SCAN", "program": "our DFT code", "energy_above_hull_meV_per_atom": 95, "magnetic_order": "antiferromagnetic"}, "run_times": {"this_property": ["Our DFT code, r²SCAN single point with Bader charges (6 atoms, 3,200 k-points, spin-polarised): 95 s on 16 vCPUs (AMD EPYC)."]}}